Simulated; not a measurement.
{"formula": "C10H8O8Zn", "space_group": "C2/c", "property": "effective masses", "method": {"name": "r²SCAN+rVV10 without spin–orbit coupling or phonons, as the bare bands' conductivity masses, averaged over each edge's carriers at 300 K", "program": "The DFT code and BoltzTraP2 26.3.1"}, "notes": ["A carrier's mass is the harmonic mean over directions.", "The distance to the next band is the least at one k-point, among the states within 0.1 eV of the edge.", "Values are capped at 50 mₑ. A heavier mass is only rough, and the interpolation's noise can make it far too light.", "Coordinates of k are in the reciprocal axes of the conventional cell.", "The remaining notes are on the crystal's structure and ground state.", "The gap in r²SCAN+rVV10 is typically 20 to 30% too narrow, by our tests."], "caution": "Some of these results are doubtful; see the notes after them.", "values": {"electron_mass_mₑ": 3.9, "electron_masses_by_direction_mₑ": {"along b": 1.4, "at 3° from the normal to the bc plane": 36, "at 3° from c": "over 50"}, "electron_density_of_states_mass_mₑ": 7.7, "effective_density_of_conduction_states_at_300_K_per_cm3": 5.4e+20, "conduction_bottom_at": "Γ", "distance_to_the_next_conduction_band_eV": 0.0, "hole_mass_mₑ": 2.1, "hole_masses_by_direction_mₑ": {"along b": 0.93, "along c": 3.8, "normal to the bc plane": 14}, "hole_density_of_states_mass_mₑ": 2.7, "effective_density_of_valence_states_at_300_K_per_cm3": 1.1e+20, "valence_top_at": "zone-boundary point k = (1, 0, 0)", "distance_to_the_next_valence_band_eV": 0.0}, "structure": {"cell": {"a": 15.095, "b": 5.841, "c": 11.788, "beta": 100.93}, "sites": [["Zn", "4e", 0, 0.1604, 0.25], ["H", "8f", 0.0134, 0.5138, 0.1192], ["H", "8f", 0.0382, 0.2925, 0.0562], ["H", "8f", 0.1314, 0.1011, 0.6041], ["H", "8f", 0.2207, 0.2785, 0.2], ["C", "8f", 0.0985, 0.187, 0.8671], ["C", "8f", 0.1736, 0.3469, 0.8874], ["C", "8f", 0.1978, 0.0431, 0.5962], ["C", "8f", 0.2444, 0.152, 0.1464], ["C", "8f", 0.2453, 0.3504, 0.4654], ["O", "8f", 0.0274, 0.2272, 0.9063], ["O", "8f", 0.04, 0.3581, 0.1335], ["O", "8f", 0.109, 0.0099, 0.8083], ["O", "8f", 0.1666, 0.4668, 0.4558]], "relaxed_in": "r²SCAN+rVV10", "starting_structure": "a measured one from the Crystallography Open Database"}, "ground_state": {"method": "r²SCAN+rVV10", "program": "dft", "energy_above_hull_meV_per_atom": 200, "magnetic_order": "none"}, "notes_on_the_results": {"notes": ["Electrons, whose edge lies at Γ: 1.37 mₑ along b, 35.5 at 3° from the normal to the bc plane and 67 at 3° from c, with a harmonic mean of 3.89. Their density-of-states mass, with all bands and valleys, is 7.74 mₑ. At the edge's own wavevector, the next band lies 0.03 eV higher. Among the states within 0.1 eV of the edge, that vertical distance falls to zero."], "on_the_method": {"known_error": "We have no test on bands as narrow as its electrons', whose masses depend strongly on the functional, and whose real carriers often hop as small polarons, while in our tests the holes' masses of nine semiconductors were 13% off HSE06's."}}, "run_times": {"this_property": ["r²SCAN+rVV10 single point with band energies, 5 runs (54 atoms, 24 k-points): from 17 s (bands at 32 k-points) to 47 s (bands at 320 k-points) on 16 vCPUs (AMD EPYC), summing to 3.2 min.", "BoltzTraP2, band interpolation and Boltzmann transport (54 atoms, 4 bands, 362 irreducible k-points): 4 s on 4 vCPUs (AMD EPYC).", "Together these used 52 vCPU-minutes."]}}